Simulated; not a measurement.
{"formula": "Ca5CuO6", "space_group": "C2/m", "property": "infrared spectrum", "method": {"name": "r²SCAN, from the harmonic vibrations at Γ and the Born charges, with those charges from Berry phases, and with the electronic permittivity in HSE06", "program": "dft", "known_error": "In our tests of r²SCAN on 200 measured infrared and Raman lines of 41 crystals, half of the frequencies were within 1.6% and nine in ten within 7%, soft ones worst, but no intensity was compared with a measurement; none of those tests was on a magnet."}, "notes": ["In our tests HSE06's electronic permittivity was 5% below the measured one in MnO, and 7 to 25% below PBEsol+U's in four oxides.", "By symmetry, the optical modes are 7Ag + 8Bg, seen in Raman spectra alone; and 7Au + 11Bu, seen in infrared spectra alone.", "Only a few kinds of bond are examined in naming a mode's motion, so it may also stretch others.", "The lines are at their harmonic, transverse frequencies. Stability away from Γ wasn't calculated. Intensities are areas, averaged over directions and for a mole of the formula as it's written. A relative one has the largest as 100, and is null where symmetry forbids the line. Brackets give the direction of the field that is absorbed. Only the main shares of the kinetic energy are given.", "The remaining notes are on the crystal's structure and ground state.", "r²SCAN can choose the wrong magnetic order, or give one to a crystal that really has none."], "caution": "Some of these results are doubtful; see the notes after them.", "values": {"infrared_active_lines": 18, "strongest_line_cm-1": 271, "its_intensity_km_per_mol": 2038, "total_intensity_km_per_mol": 8215, "highest_polar_longitudinal_frequency_cm-1": 610, "lines": [{"frequency_cm-1": 69, "symmetry": "Bu (⊥ b)", "relative_intensity": 12, "raman_active": false, "kinetic_energy": "Cu 71%, O 19%", "motion": "stretches Cu–O antisymmetrically"}, {"frequency_cm-1": 90, "symmetry": "Au (∥ b)", "relative_intensity": 10, "raman_active": false, "kinetic_energy": "Cu 72%, O 16%", "motion": "stretches Cu–O antisymmetrically"}, {"frequency_cm-1": 107, "symmetry": "Bg", "relative_intensity": null, "raman_active": true, "kinetic_energy": "O 84%, Ca 16%", "motion": "stretches Cu–O antisymmetrically"}, {"frequency_cm-1": 149, "symmetry": "Bu (⊥ b)", "relative_intensity": 11, "raman_active": false, "kinetic_energy": "Ca 71%, Cu 22%"}, {"frequency_cm-1": 191, "symmetry": "Bu (⊥ b)", "relative_intensity": 2, "raman_active": false, "kinetic_energy": "Ca 95%"}, {"frequency_cm-1": 198, "symmetry": "Au (∥ b)", "relative_intensity": 0, "raman_active": false, "kinetic_energy": "Ca 96%"}, {"frequency_cm-1": 213, "symmetry": "Bg", "relative_intensity": null, "raman_active": true, "kinetic_energy": "Ca 88%"}, {"frequency_cm-1": 216, "symmetry": "Bu (⊥ b)", "relative_intensity": 10, "raman_active": false, "kinetic_energy": "Cu 54%, Ca 37%"}, {"frequency_cm-1": 234, "symmetry": "Ag", "relative_intensity": null, "raman_active": true, "kinetic_energy": "Ca 81%, O 19%"}, {"frequency_cm-1": 234, "symmetry": "Bg", "relative_intensity": null, "raman_active": true, "kinetic_energy": "Ca 97%"}, {"frequency_cm-1": 259, "symmetry": "Bu (⊥ b)", "relative_intensity": 86, "raman_active": false, "kinetic_energy": "O 58%, Ca 40%"}, {"frequency_cm-1": 267, "symmetry": "Bu (⊥ b)", "relative_intensity": 31, "raman_active": false, "kinetic_energy": "Ca 72%, O 27%"}, {"frequency_cm-1": 267, "symmetry": "Ag", "relative_intensity": null, "raman_active": true, "kinetic_energy": "O 80%, Ca 20%", "motion": "stretches Cu–O antisymmetrically"}, {"frequency_cm-1": 271, "symmetry": "Au (∥ b)", "relative_intensity": 100, "raman_active": false, "kinetic_energy": "O 63%, Ca 35%"}, {"frequency_cm-1": 285, "symmetry": "Bg", "relative_intensity": null, "raman_active": true, "kinetic_energy": "Ca 87%"}, {"frequency_cm-1": 294, "symmetry": "Au (∥ b)", "relative_intensity": 3, "raman_active": false, "kinetic_energy": "Ca 95%"}, {"frequency_cm-1": 297, "symmetry": "Ag", "relative_intensity": null, "raman_active": true, "kinetic_energy": "Ca 97%"}, {"frequency_cm-1": 317, "symmetry": "Bu (⊥ b)", "relative_intensity": 37, "raman_active": false, "kinetic_energy": "O 53%, Ca 44%"}, {"frequency_cm-1": 318, "symmetry": "Bg", "relative_intensity": null, "raman_active": true, "kinetic_energy": "O 66%, Ca 34%", "motion": "turns CuO₆ groups"}, {"frequency_cm-1": 330, "symmetry": "Bg", "relative_intensity": null, "raman_active": true, "kinetic_energy": "Ca 64%, O 36%"}, {"frequency_cm-1": 337, "symmetry": "Bu (⊥ b)", "relative_intensity": 4, "raman_active": false, "kinetic_energy": "O 87%", "motion": "bends CuO₆ groups"}, {"frequency_cm-1": 355, "symmetry": "Au (∥ b)", "relative_intensity": 14, "raman_active": false, "kinetic_energy": "O 93%", "motion": "bends CuO₆ groups"}, {"frequency_cm-1": 356, "symmetry": "Bg", "relative_intensity": null, "raman_active": true, "kinetic_energy": "O 97%", "motion": "turns CuO₆ groups"}, {"frequency_cm-1": 362, "symmetry": "Bu (⊥ b)", "relative_intensity": 23, "raman_active": false, "kinetic_energy": "O 88%", "motion": "bends CuO₆ groups"}, {"frequency_cm-1": 365, "symmetry": "Ag", "relative_intensity": null, "raman_active": true, "kinetic_energy": "O 98%", "motion": "turns CuO₆ groups"}, {"frequency_cm-1": 371, "symmetry": "Bu (⊥ b)", "relative_intensity": 3, "raman_active": false, "kinetic_energy": "Ca 83%"}, {"frequency_cm-1": 393, "symmetry": "Ag", "relative_intensity": null, "raman_active": true, "kinetic_energy": "O 100%", "motion": "stretches Cu–O symmetrically"}, {"frequency_cm-1": 410, "symmetry": "Bu (⊥ b)", "relative_intensity": 57, "raman_active": false, "kinetic_energy": "O 83%, Ca 17%", "motion": "bends CuO₆ groups"}, {"frequency_cm-1": 415, "symmetry": "Ag", "relative_intensity": null, "raman_active": true, "kinetic_energy": "O 100%", "motion": "bends CuO₆ groups"}, {"frequency_cm-1": 419, "symmetry": "Au (∥ b)", "relative_intensity": 2, "raman_active": false, "kinetic_energy": "O 98%", "motion": "bends CuO₆ groups"}, {"frequency_cm-1": 429, "symmetry": "Bg", "relative_intensity": null, "raman_active": true, "kinetic_energy": "O 88%"}, {"frequency_cm-1": 462, "symmetry": "Au (∥ b)", "relative_intensity": 0, "raman_active": false, "kinetic_energy": "O 100%", "motion": "bends CuO₆ groups"}, {"frequency_cm-1": 498, "symmetry": "Ag", "relative_intensity": null, "raman_active": true, "kinetic_energy": "O 100%", "motion": "bends CuO₆ groups"}]}, "structure": {"cell": {"a": 5.713, "b": 10.109, "c": 5.704, "beta": 107.64}, "sites": [["Ca", "2a", 0, 0, 0], ["Ca", "4g", 0, 0.3359, 0], ["Ca", "4h", 0, 0.1698, 0.5], ["Cu", "2d", 0, 0.5, 0.5], ["O", "4i", 0.2747, 0, 0.7223], ["O", "8j", 0.2428, 0.1662, 0.2427]], "relaxed_in": "r²SCAN", "starting_structure": "a calculated one from the Alexandria database"}, "ground_state": {"method": "r²SCAN", "program": "dft", "energy_above_hull_meV_per_atom": 94, "magnetic_order": "antiferromagnetic", "kind_of_order_is_decided_in_this_method": false}, "notes_on_the_results": {"notes": ["The second strongest line, at 259 cm⁻¹, is 86% as strong as the strongest, so a small error could make them change places.", "The Born charges, as means over directions and each element's atoms, are 2.40 for Ca, 1.92 for Cu and −2.32 for O.", "The remaining notes are on the crystal's structure and ground state.", "The magnetic order is undecided, since the lowest states are too close to rank with confidence.", "The gap depends on the order: in r²SCAN and on the same k-points, another state, with a net moment of 1.0 μB per formula unit, has a gap that is 0.10 eV narrower.", "Without a U, the gap in r²SCAN of a compound with moments on an open d shell can be several times too narrow."]}, "run_times": {"this_property": ["r²SCAN finite-difference Γ-point phonons with their ground state (24 atoms, 75 k-points, spin-polarised): 46 min on 16 vCPUs (AMD EPYC).", "r²SCAN single point with Berry-phase polarisation, 21 runs (24 atoms, 175 k-points, spin-polarised): 2.4 to 6.3 min each on 16 vCPUs (AMD EPYC), summing to 96 min.", "HSE06 single point (24 atoms, 30 k-points, spin-polarised): 57 s on 16 vCPUs (AMD EPYC).", "HSE06 DFPT permittivity and Born charges with their ground state (24 atoms, 30 k-points, spin-polarised): 31 min on 32 vCPUs (AMD EPYC).", "Together these used 55 vCPU-hours."]}}